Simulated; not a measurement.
{"material": "amorphous C₅₆H₂₈Si₁₁O₅ at 1.690 g/cm³", "nominal_atomic_percent": {"C": 56.0, "H": 28.0, "O": 5.0, "Si": 11.0}, "how_its_cells_were_made": "Learned potentials (NEPs) cooled 6 melts of about 121 atoms (starting temperature 4000 K) at 8.8 to 35 K/ps, at the stated density. Of several coolings of each, the amorphous one of lowest energy was annealed by the learned potential PET-MAD. The amorphous ones were 4 from NEP89 and 1 from the NEP fitted to PBEsol. VASP, in r²SCAN+rVV10 without spin, then relaxed each glass's atoms at 0 K. Springs hindered gas molecules from forming while it was hot, and O from bonding to C or H. The density is an input. So fast a quench leaves far more dangling bonds than a real film has, and the composition may really crystallise or unmix.", "remarks": ["Some of these results are doubtful; see the notes after them."], "cells": 5, "density": {"method": "It's an input.", "g_per_cm3": 1.69}, "pressure": {"method": "The static pressure at that density, in r²SCAN+rVV10 by our DFT code.", "known_error": "It was within 1.5 GPa of VASP's in 19 films. It depends on the quench, and isn't a prediction of a deposited film's stress.", "gpa": -0.6}, "thermal_conductivity": {"method": "Calculated by the harmonic theory of Allen and Feldman, in r²SCAN+rVV10 without spin, by our plane-wave PAW DFT code. That relaxed each cell's atoms again at its volume, to 0.003 eV/Å, and found its force constants by perturbation theory, at 500 eV and the k-point (¼, ¼, ¼). They were interpolated to 4×4×4 wavevectors, with the long-ranged forces of the Born charges. Those forces are left out in cells 1, 2, 3 and 4, where the filled and empty levels at that k-point, which may be a defect's, lie within 0.5 eV, and the levels there are smeared by 0.05 eV. A mode's diffusivity sums its couplings to the others by the heat flux, and we gave that sum's delta function a Gaussian's standard deviation of 2.2 to 2.4 meV, which is four spacings of the lower half of the modes. The modes have Bose–Einstein statistics, and the structure is frozen at every temperature. Anharmonicity, the long free paths of sound waves, any electrons' heat and a film's interfaces are left out.", "known_error": "It failed its check, and can read far too low. For 17 films of silicon nitride, silicon and carbon at room temperature, it gave a median 0.7 of the measured value, and 0.4 to 1.0 for eight in ten. It told them apart no better than one constant does. Hydrogenated silicon came out at a third of the measured value, and a bulk diamond-like carbon at under a tenth. Three carbon films read 0.8 to 1.5 at room temperature, and 0.4 to 0.9 at 100 K.", "numerical_tests": "In tests on ten networks' cells, more k-points moved the value at 300 K by 1% or less, and the Born charges' forces by up to 3%. Twice the atoms raised silicon's by 11%. VASP's force constants, with our own sum, agreed within about 1% in one cell.", "at_300_k_w_per_m_k": 0.619, "its_standard_error_over_the_cells": 0.03, "by_cell_at_300_k_w_per_m_k": {"1": 0.697, "2": 0.589, "3": 0.694, "4": 0.58, "5": 0.535}, "thermal_diffusivity_at_300_k_mm2_per_s": 0.406, "by_temperature_w_per_m_k": {"100 K": 0.276, "150 K": 0.397, "200 K": 0.49, "250 K": 0.563, "300 K": 0.619, "400 K": 0.699, "500 K": 0.751, "600 K": 0.785}}, "minimum_thermal_conductivity": {"method": "Cahill and Pohl's formula, for comparison, with the speeds of sound from Voigt's averages of VASP's r²SCAN+rVV10 elastic constants. For those a learned potential proposed how the ions follow a strain.", "known_error": "For 17 films, the value at 300 K was a median 0.75 of the measured one, and 0.55 to 1.5 for eight in ten. It told them apart no better than one constant does.", "longitudinal_and_transverse_speeds_km_per_s": [6.92, 3.96], "at_300_k_w_per_m_k": 1.4, "at_high_temperature_w_per_m_k": 1.7}, "thermodynamics": {"method": "Our harmonic sums over the same r²SCAN+rVV10 modes of our DFT code, at constant volume.", "known_error": "They weren't checked against measurements. They leave out anharmonicity, expansion, the glass transition and the configurational entropy.", "heat_capacity_j_per_g_k": {"100 K": 0.254, "150 K": 0.422, "200 K": 0.588, "250 K": 0.749, "300 K": 0.9, "400 K": 1.16, "500 K": 1.37, "600 K": 1.53}, "vibrational_entropy_at_300_k_j_per_k_and_mole_of_atoms": 8.03, "zero_point_energy_mev_per_atom": 184.0}, "vibrations": {"method": "Our sums over the same harmonic r²SCAN+rVV10 modes and Allen–Feldman diffusivities of our DFT code, with the cells pooled. A participation ratio is 1 where all atoms share a mode's energy equally.", "known_error": "They weren't checked against measurements. In four cells of various glasses, VASP's wavenumbers agreed within about 5 cm⁻¹ (root mean square). So small a cell describes the lowest band poorly, and overstates a localised mode's participation ratio.", "columns": ["per cent of the modes", "their mean diffusivity in mm²/s", "per cent of the conductivity at 300 K", "their mean participation ratio at Γ", "per cent of the infrared intensity at Γ, by the Born charges of cell 5"], "by_wavenumber_per_cm": {"0 to 200": [9.0, 0.72, 39.1, 0.28, 0.6], "200 to 400": [13.4, 0.478, 34.0, 0.31, 6.2], "400 to 600": [12.5, 0.315, 15.7, 0.33, 10.7], "600 to 800": [13.2, 0.214, 7.6, 0.29, 14.7], "800 to 1000": [12.6, 0.11, 2.3, 0.17, 31.9], "1000 to 1200": [10.1, 0.088, 0.8, 0.15, 13.3], "1200 to 1400": [11.5, 0.071, 0.4, 0.13, 8.1], "1400 to 1600": [7.0, 0.047, 0.1, 0.09, 5.9], "1600 to 1800": [1.3, 0.013, 0.0, 0.05, 0.3], "2000 to 2200": [0.3, 0.002, 0.0, 0.01, 0.0], "2200 to 2400": [0.2, 0.0, 0.0, 0.01, 0.0], "2800 to 3000": [1.8, 0.0, 0.0, 0.01, 4.1], "3000 to 3200": [6.4, 0.002, 0.0, 0.01, 3.6], "3200 to 3400": [0.7, 0.001, 0.0, 0.01, 0.4]}}, "notes_on_the_results": {"remarks": ["1 of the 6 melts ended with crystallites or stacked layers, and is left out."]}, "run_times": ["r²SCAN+rVV10 relaxation, perturbation theory and Allen–Feldman sums in our DFT code, 4 runs (121 to 123 atoms): 493 to 732 s each on 16 vCPUs (AMD EPYC).", "r²SCAN+rVV10 relaxation, perturbation theory with a field and Allen–Feldman sums in our DFT code (120 atoms): 661 s on 16 vCPUs (AMD EPYC)."]}